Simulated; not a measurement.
{"material": "Pb(001) on Li₃PO₄(110) (lithiophosphate structure)", "family": "metal films on oxides and halides", "design": {"metal": "Pb(001)", "substrate": "Li3PO4(110)"}, "interface": "Pb(001) on Li₃PO₄(110) (lithiophosphate structure)", "metal_structure": "fcc", "model": "A clean film on a clean face, at 0 K. It is strained to a common cell with at least six of its atoms to a layer, and never to a smaller one or a multiple of that, even where the two lattices match, so it usually meets the face at many different sites. The work of adhesion is the work to part them, or twice the metal's surface energy if that is less. The contact angle follows from it by the Young–Dupré equation.", "method": "r²SCAN+rVV10 with PAW at 450 eV, in the DFT code. The learned potential PET-MAD searched for the face's reconstruction and the film's placing, and DFT relaxed the lowest that it found, with the ceramic's lower half held and the film's outer layers rigid. There is no dipole correction. Each material's crystal and surface energy, and an insulator's band edges, were calculated once beforehand, and aren't among this design's timed runs.", "check_against_measurements": {"summary": "The work of adhesion was compared with published wetting, mostly read at second hand (Harding 1970, Ogino 1973, Li 1992, Gladkikh 2015, and others). Nearly all is of liquid drops, whose works were divided by 0.78, the median ratio of the liquids' measured tensions to the calculated surface energies. On 46 pairs, changes were 0.73 J/m² off, against 0.84 for predicting none, but changes of substrate alone were no better than predicting none, and Fe, Co and Ni on silica came out about 1 J/m² too low. So the least change is supported only for a change of metal. A single contact angle, fitted to all pairs, does better, at 0.60. Pairs that reacted in the laboratory were left out, though some are allowed here, such as Ti on MgO. The angle was not scored, and the height and the barrier are unchecked. Three pairs that were found later, on Y₂O₃ and BaTiO₃, were missed by 0.4 to 0.6 J/m², and leave those figures nearly as they are. Only 16 of the listed crystals were compared, so the rest are unchecked, as are films of Sb, Bi and compounds.", "properties": {"work of adhesion": {"bar": "missed, with an error in a change of 0.73 J/m² where at most 0.45 was allowed, and 73% of signs right where 80% were needed", "least_change_taken_as_resolved": "0.8 J/m²"}}, "failed": {"a work of adhesion's change between two substrates": "an error in a change of 0.68 J/m², against a bar of 0.45 and 0.60 for predicting no change"}}, "known_limit": "The work to part is the strained film's, while the metal's surface energy is the unstrained one. The contact angle, the cap on the work of adhesion and any interface energy therefore mix the two, and may be biased where the strain changes the film's area by over 5%, as it does in this cell. The size of that bias wasn't calculated.", "work_of_adhesion_J_per_m2": 0.25, "work_to_part_J_per_m2": 0.25, "work_to_part_before_sides_relax_J_per_m2": 0.27, "work_to_part_by_PET_MAD_J_per_m2": 0.09, "given_back_as_sides_relax_J_per_m2": {"film": 0.01, "ceramic": 0.0}, "contact_angle_degrees": 117, "metal_surface_energy_J_per_m2": 0.47, "ceramic_surface_energy_mean_of_both_faces_J_per_m2": 0.68, "first_layer_above_highest_ceramic_atom_angstrom": 2.94, "first_layer_to_nearest_ceramic_atom": {"Pb–Li": {"least_angstrom": 3.08, "mean_angstrom": 3.64, "film_atoms": 10, "film_atoms_near_the_least": 4, "near_means_within_angstrom": 0.35}, "Pb–O": {"least_angstrom": 2.96, "mean_angstrom": 3.73, "film_atoms": 10, "film_atoms_near_the_least": 2, "near_means_within_angstrom": 0.35}, "Pb–P": {"least_angstrom": 3.97, "mean_angstrom": 4.72, "film_atoms": 10, "film_atoms_near_the_least": 2, "near_means_within_angstrom": 0.35}}, "in_the_top_angstrom_of_a_cell_of_the_bare_face": "3 Li and 3 O", "area_angstrom2": 115.2, "film_principal_strains": [-0.0282, -0.0337], "angle_as_laid_between_film_shortest_in_plane_bond_and_face_shortest_repeat_degrees": 44.8, "k_mesh": [5, 1, 1], "electron_barrier_with_HSE06_edges_eV": 4.56, "ceramic_HSE06_gap_on_its_mesh_eV": 8.09, "barrier_range_over_the_middle_atoms_eV": 0.13, "barrier_definition": "The bulk's HSE06 conduction edge, lined up on the electrostatic potential at the slab's middle atoms, less the slab's r²SCAN+rVV10 Fermi level. The range is the span of those atoms' line-ups. That span is between single sites of a thin, relaxed slab, and isn't the mean's error. In 173 test designs the innermost atoms alone moved the mean by at most about 0.25 eV.", "bulk_HSE06_and_r2SCAN_edges_seconds_on_16_CPUs": 37, "crystals": ["Li₃PO₄ is indexed in Pmn21, with a = 6.056 Å, b = 5.193 Å, c = 4.814 Å, as DFT relaxed it. It started from the Crystallography Open Database's entry 9012500, which PET-MAD relaxed first."], "structure_relaxed_by_PET_MAD": {"cell_angstrom": [[0.0, 4.814, 0.0], [-23.934, 0.0, 0.0], [0.0, 0.0, 32.784]], "elements": ["Li", "Li", "Li", "O", "O", "O", "Li", "Li", "Li", "O", "O", "O", "Li", "Li", "Li", "O", "O", "O", "P", "P", "P", "O", "O", "O", "O", "O", "O", "P", "P", "P", "O", "O", "O", "Li", "Li", "Li", "O", "O", "O", "Li", "Li", "Li", "O", "O", "O", "Li", "Li", "Li", "Li", "Li", "Li", "O", "O", "O", "Li", "Li", "Li", "O", "O", "O", "Li", "Li", "Li", "O", "O", "O", "P", "P", "P", "O", "O", "O", "O", "O", "O", "P", "P", "P", "O", "O", "O", "Li", "Li", "Li", "O", "O", "O", "Li", "Li", "Li", "O", "O", "O", "Li", "Li", "Li", "Li", "Li", "Li", "O", "O", "O", "Li", "Li", "Li", "O", "O", "O", "Li", "Li", "Li", "O", "O", "O", "P", "P", "P", "O", "O", "O", "O", "O", "O", "P", "P", "P", "O", "O", "O", "Li", "Li", "Li", "O", "O", "O", "Li", "Li", "Li", "O", "O", "O", "Li", "Li", "Li", "Pb", "Pb", "Pb", "Pb", "Pb", "Pb", "Pb", "Pb", "Pb", "Pb", "Pb", "Pb", "Pb", "Pb", "Pb", "Pb", "Pb", "Pb", "Pb", "Pb", "Pb", "Pb", "Pb", "Pb", "Pb", "Pb", "Pb", "Pb", "Pb", "Pb", "Pb", "Pb", "Pb", "Pb", "Pb", "Pb", "Pb", "Pb", "Pb", "Pb"], "positions_angstrom": [[-0.429, 2.362, 5.5], [-8.407, 2.362, 5.5], [-16.385, 2.362, 5.5], [-0.697, 0.496, 5.542], [-8.675, 0.496, 5.542], [-16.653, 0.496, 5.542], [-6.888, 4.764, 5.764], [-14.866, 4.764, 5.764], [-22.844, 4.764, 5.764], [-6.638, 2.904, 5.896], [-14.616, 2.904, 5.896], [-22.594, 2.904, 5.896], [-3.347, 2.373, 6.387], [-11.325, 2.373, 6.387], [-19.303, 2.373, 6.387], [-3.081, 0.528, 6.429], [-11.059, 0.528, 6.429], [-19.037, 0.528, 6.429], [-1.663, 4.804, 6.629], [-9.641, 4.804, 6.629], [-17.619, 4.804, 6.629], [-1.699, 3.248, 6.589], [-9.677, 3.248, 6.589], [-17.655, 3.248, 6.589], [-6.134, 0.833, 7.226], [-14.112, 0.833, 7.226], [-22.09, 0.833, 7.226], [-6.155, 2.376, 7.259], [-14.133, 2.376, 7.259], [-22.111, 2.376, 7.259], [-4.726, 2.889, 7.559], [-12.704, 2.889, 7.559], [-20.682, 2.889, 7.559], [-4.468, 0.008, 7.633], [-12.446, 0.008, 7.633], [-20.424, 0.008, 7.633], [-1.143, 0.432, 8.03], [-9.121, 0.432, 8.03], [-17.099, 0.432, 8.03], [-1.027, 2.416, 8.252], [-9.005, 2.416, 8.252], [-16.983, 2.416, 8.252], [-7.118, 2.849, 8.376], [-15.096, 2.849, 8.376], [-23.074, 2.849, 8.376], [-7.283, 0.006, 8.583], [-15.261, 0.006, 8.583], [-23.239, 0.006, 8.583], [-3.927, 2.405, 9.32], [-11.905, 2.405, 9.32], [-19.883, 2.405, 9.32], [-4.097, 0.448, 9.508], [-12.075, 0.448, 9.508], [-20.053, 0.448, 9.508], [-2.206, 4.809, 9.596], [-10.184, 4.809, 9.596], [-18.162, 4.809, 9.596], [-2.061, 2.87, 9.834], [-10.039, 2.87, 9.834], [-18.017, 2.87, 9.834], [-6.733, 2.399, 10.225], [-14.711, 2.399, 10.225], [-22.689, 2.399, 10.225], [-6.485, 0.468, 10.342], [-14.463, 0.468, 10.342], [-22.441, 0.468, 10.342], [-5.052, 4.768, 10.616], [-13.03, 4.768, 10.616], [-21.008, 4.768, 10.616], [-5.071, 3.226, 10.638], [-13.049, 3.226, 10.638], [-21.027, 3.226, 10.638], [-1.552, 0.816, 11.185], [-9.533, 0.818, 11.19], [-17.507, 0.818, 11.186], [-1.574, 2.358, 11.209], [-9.554, 2.359, 11.211], [-17.531, 2.358, 11.21], [-0.143, 2.873, 11.492], [-8.122, 2.874, 11.494], [-16.099, 2.874, 11.49], [-7.872, 4.803, 11.598], [-15.849, 4.803, 11.598], [-23.825, 4.802, 11.599], [-4.568, 0.46, 12.001], [-12.546, 0.46, 12.001], [-20.522, 0.46, 12.0], [-4.414, 2.399, 12.225], [-12.396, 2.398, 12.227], [-20.372, 2.397, 12.226], [-2.531, 2.846, 12.322], [-10.508, 2.849, 12.326], [-18.486, 2.848, 12.322], [-2.691, 4.804, 12.496], [-10.677, 4.808, 12.504], [-18.656, 4.805, 12.492], [-7.329, 2.408, 13.242], [-15.302, 2.407, 13.23], [-23.266, 2.406, 13.238], [-7.488, 0.435, 13.458], [-15.465, 0.44, 13.458], [-23.436, 0.436, 13.449], [-5.597, 0.003, 13.566], [-13.576, 0.003, 13.575], [-21.548, -0.001, 13.571], [-5.488, 2.837, 13.815], [-13.46, 2.832, 13.809], [-21.419, 2.834, 13.809], [-2.141, 2.402, 14.184], [-10.137, 2.409, 14.2], [-18.119, 2.401, 14.188], [-1.897, 0.465, 14.262], [-9.879, 0.469, 14.289], [-17.863, 0.465, 14.267], [-0.465, 4.772, 14.562], [-8.446, 4.775, 14.576], [-16.434, 4.771, 14.562], [-0.481, 3.228, 14.594], [-8.464, 3.231, 14.615], [-16.45, 3.228, 14.588], [-4.917, 0.828, 15.233], [-12.911, 0.83, 15.246], [-20.88, 0.822, 15.234], [-4.947, 2.381, 15.196], [-12.943, 2.385, 15.204], [-20.91, 2.377, 15.206], [-3.536, 2.922, 15.407], [-11.528, 2.923, 15.426], [-19.49, 2.91, 15.433], [-3.257, 4.769, 15.446], [-11.254, 4.771, 15.475], [-19.237, 4.759, 15.442], [-7.951, 0.489, 15.939], [-15.959, 0.478, 15.937], [-23.922, 0.484, 15.927], [-7.727, 2.352, 16.088], [-15.719, 2.341, 16.043], [-23.676, 2.344, 16.07], [-5.906, 2.882, 16.31], [-13.92, 2.89, 16.294], [-21.876, 2.881, 16.296], [-6.178, 4.764, 16.327], [-14.184, 4.767, 16.343], [-22.157, 4.751, 16.322], [-2.791, 0.229, 19.394], [-0.378, 2.651, 19.478], [-7.573, 0.231, 19.345], [-5.17, 2.638, 19.148], [-12.305, 0.229, 19.398], [-9.954, 2.644, 19.362], [-17.087, 0.236, 19.252], [-14.663, 2.631, 19.293], [-21.898, 0.253, 19.475], [-19.516, 2.65, 19.212], [-2.808, 2.634, 21.801], [-0.374, 0.236, 21.864], [-7.51, 2.63, 21.769], [-5.163, 0.223, 21.762], [-12.338, 2.632, 21.807], [-9.918, 0.226, 21.818], [-17.12, 2.636, 21.706], [-14.751, 0.224, 21.776], [-21.848, 2.647, 21.832], [-19.452, 0.233, 21.744], [-2.763, 0.236, 24.807], [-0.37, 2.643, 24.807], [-7.55, 0.236, 24.807], [-5.157, 2.643, 24.807], [-12.337, 0.236, 24.807], [-9.944, 2.643, 24.807], [-17.124, 0.236, 24.807], [-14.73, 2.643, 24.807], [-21.91, 0.236, 24.807], [-19.517, 2.643, 24.807], [-2.763, 2.643, 27.284], [-0.37, 0.236, 27.284], [-7.55, 2.643, 27.284], [-5.157, 0.236, 27.284], [-12.337, 2.643, 27.284], [-9.944, 0.236, 27.284], [-17.124, 2.643, 27.284], [-14.73, 0.236, 27.284], [-21.91, 2.643, 27.284], [-19.517, 0.236, 27.284]]}, "structure_relaxed_by_DFT": {"cell_angstrom": [[0.0, 4.814, 0.0], [-23.934, 0.0, 0.0], [0.0, 0.0, 32.784]], "elements": ["Li", "Li", "Li", "O", "O", "O", "Li", "Li", "Li", "O", "O", "O", "Li", "Li", "Li", "O", "O", "O", "P", "P", "P", "O", "O", "O", "O", "O", "O", "P", "P", "P", "O", "O", "O", "Li", "Li", "Li", "O", "O", "O", "Li", "Li", "Li", "O", "O", "O", "Li", "Li", "Li", "Li", "Li", "Li", "O", "O", "O", "Li", "Li", "Li", "O", "O", "O", "Li", "Li", "Li", "O", "O", "O", "P", "P", "P", "O", "O", "O", "O", "O", "O", "P", "P", "P", "O", "O", "O", "Li", "Li", "Li", "O", "O", "O", "Li", "Li", "Li", "O", "O", "O", "Li", "Li", "Li", "Li", "Li", "Li", "O", "O", "O", "Li", "Li", "Li", "O", "O", "O", "Li", "Li", "Li", "O", "O", "O", "P", "P", "P", "O", "O", "O", "O", "O", "O", "P", "P", "P", "O", "O", "O", "Li", "Li", "Li", "O", "O", "O", "Li", "Li", "Li", "O", "O", "O", "Li", "Li", "Li", "Pb", "Pb", "Pb", "Pb", "Pb", "Pb", "Pb", "Pb", "Pb", "Pb", "Pb", "Pb", "Pb", "Pb", "Pb", "Pb", "Pb", "Pb", "Pb", "Pb", "Pb", "Pb", "Pb", "Pb", "Pb", "Pb", "Pb", "Pb", "Pb", "Pb", "Pb", "Pb", "Pb", "Pb", "Pb", "Pb", "Pb", "Pb", "Pb", "Pb"], "positions_angstrom": [[-0.429, 2.362, 5.5], [-8.407, 2.362, 5.5], [-16.385, 2.362, 5.5], [-0.697, 0.496, 5.542], [-8.675, 0.496, 5.542], [-16.653, 0.496, 5.542], [-6.888, 4.764, 5.764], [-14.866, 4.764, 5.764], [-22.844, 4.764, 5.764], [-6.638, 2.904, 5.896], [-14.616, 2.904, 5.896], [-22.594, 2.904, 5.896], [-3.347, 2.373, 6.387], [-11.325, 2.373, 6.387], [-19.303, 2.373, 6.387], [-3.081, 0.528, 6.429], [-11.059, 0.528, 6.429], [-19.037, 0.528, 6.429], [-1.663, 4.804, 6.629], [-9.641, 4.804, 6.629], [-17.619, 4.804, 6.629], [-1.699, 3.248, 6.589], [-9.677, 3.248, 6.589], [-17.655, 3.248, 6.589], [-6.134, 0.833, 7.226], [-14.112, 0.833, 7.226], [-22.09, 0.833, 7.226], [-6.155, 2.376, 7.259], [-14.133, 2.376, 7.259], [-22.111, 2.376, 7.259], [-4.726, 2.889, 7.559], [-12.704, 2.889, 7.559], [-20.682, 2.889, 7.559], [-4.468, 0.008, 7.633], [-12.446, 0.008, 7.633], [-20.424, 0.008, 7.633], [-1.143, 0.432, 8.03], [-9.121, 0.432, 8.03], [-17.099, 0.432, 8.03], [-1.027, 2.416, 8.252], [-9.005, 2.416, 8.252], [-16.983, 2.416, 8.252], [-7.118, 2.849, 8.376], [-15.096, 2.849, 8.376], [-23.074, 2.849, 8.376], [-7.283, 0.006, 8.583], [-15.261, 0.006, 8.583], [-23.239, 0.006, 8.583], [-3.927, 2.405, 9.32], [-11.905, 2.405, 9.32], [-19.883, 2.405, 9.32], [-4.097, 0.448, 9.508], [-12.075, 0.448, 9.508], [-20.053, 0.448, 9.508], [-2.206, 4.809, 9.596], [-10.184, 4.809, 9.596], [-18.162, 4.809, 9.596], [-2.061, 2.87, 9.834], [-10.039, 2.87, 9.834], [-18.017, 2.87, 9.834], [-6.733, 2.399, 10.225], [-14.711, 2.399, 10.225], [-22.689, 2.399, 10.225], [-6.485, 0.468, 10.342], [-14.463, 0.468, 10.342], [-22.441, 0.468, 10.342], [-5.052, 4.768, 10.616], [-13.03, 4.768, 10.616], [-21.008, 4.768, 10.616], [-5.071, 3.226, 10.638], [-13.049, 3.226, 10.638], [-21.027, 3.226, 10.638], [-1.553, 0.815, 11.186], [-9.531, 0.816, 11.189], [-17.508, 0.816, 11.188], [-1.574, 2.358, 11.211], [-9.552, 2.359, 11.211], [-17.53, 2.36, 11.211], [-0.142, 2.874, 11.488], [-8.12, 2.874, 11.49], [-16.098, 2.876, 11.489], [-7.87, 4.805, 11.605], [-15.847, 4.806, 11.608], [-23.826, 4.804, 11.604], [-4.567, 0.463, 11.999], [-12.544, 0.464, 11.998], [-20.521, 0.464, 11.997], [-4.414, 2.401, 12.23], [-12.393, 2.402, 12.23], [-20.37, 2.402, 12.231], [-2.528, 2.849, 12.323], [-10.504, 2.852, 12.325], [-18.483, 2.852, 12.324], [-2.695, 4.808, 12.507], [-10.677, 4.811, 12.512], [-18.654, 4.811, 12.51], [-7.32, 2.408, 13.246], [-15.295, 2.411, 13.244], [-23.268, 2.407, 13.244], [-7.48, 0.438, 13.452], [-15.462, 0.444, 13.46], [-23.439, 0.438, 13.446], [-5.589, 0.005, 13.574], [-13.571, 0.007, 13.578], [-21.547, 0.003, 13.57], [-5.471, 2.843, 13.812], [-13.447, 2.846, 13.796], [-21.418, 2.847, 13.8], [-2.144, 2.408, 14.198], [-10.129, 2.415, 14.202], [-18.111, 2.411, 14.2], [-1.898, 0.471, 14.267], [-9.87, 0.478, 14.28], [-17.855, 0.476, 14.28], [-0.465, 4.779, 14.565], [-8.44, 4.782, 14.573], [-16.424, 4.781, 14.575], [-0.48, 3.233, 14.602], [-8.456, 3.237, 14.614], [-16.442, 3.237, 14.605], [-4.91, 0.835, 15.237], [-12.897, 0.844, 15.234], [-20.874, 0.835, 15.223], [-4.943, 2.389, 15.199], [-12.931, 2.4, 15.195], [-20.909, 2.391, 15.199], [-3.53, 2.93, 15.424], [-11.515, 2.939, 15.415], [-19.489, 2.926, 15.427], [-3.25, 4.778, 15.478], [-11.246, 4.786, 15.475], [-19.23, 4.774, 15.466], [-7.945, 0.504, 15.931], [-15.938, 0.498, 15.939], [-23.916, 0.5, 15.924], [-7.739, 2.367, 16.109], [-15.716, 2.364, 16.082], [-23.684, 2.36, 16.096], [-5.914, 2.893, 16.298], [-13.908, 2.91, 16.276], [-21.877, 2.895, 16.285], [-6.176, 4.78, 16.338], [-14.16, 4.787, 16.35], [-22.149, 4.765, 16.309], [-2.821, 0.249, 19.264], [-0.415, 2.662, 19.347], [-7.51, 0.24, 19.372], [-5.158, 2.637, 19.153], [-12.337, 0.244, 19.361], [-9.925, 2.645, 19.286], [-17.122, 0.233, 19.23], [-14.739, 2.634, 19.336], [-21.862, 0.268, 19.363], [-19.472, 2.653, 19.181], [-2.779, 2.648, 21.699], [-0.377, 0.241, 21.687], [-7.506, 2.644, 21.722], [-5.122, 0.239, 21.747], [-12.331, 2.641, 21.698], [-9.932, 0.231, 21.69], [-17.161, 2.65, 21.706], [-14.776, 0.236, 21.732], [-21.889, 2.655, 21.676], [-19.488, 0.244, 21.676], [-2.758, 0.233, 24.494], [-0.364, 2.64, 24.494], [-7.545, 0.233, 24.494], [-5.151, 2.64, 24.494], [-12.332, 0.233, 24.494], [-9.938, 2.64, 24.494], [-17.118, 0.233, 24.494], [-14.725, 2.64, 24.494], [-21.905, 0.233, 24.494], [-19.512, 2.64, 24.494], [-2.758, 2.64, 26.971], [-0.364, 0.233, 26.971], [-7.545, 2.64, 26.971], [-5.151, 0.233, 26.971], [-12.332, 2.64, 26.971], [-9.938, 0.233, 26.971], [-17.118, 2.64, 26.971], [-14.725, 0.233, 26.971], [-21.905, 2.64, 26.971], [-19.512, 0.233, 26.971]]}, "run_times": ["search of a film's placings with PET-MAD (184 atoms): 66 s on 16 vCPUs (Intel Xeon).", "r²SCAN+rVV10 relaxation of a slab, 5 runs (40 to 184 atoms): 72 to 544 s each on 16 vCPUs (Intel Xeon).", "r²SCAN+rVV10 levels of a slab (184 atoms): 98 s on 16 vCPUs (Intel Xeon)."]}